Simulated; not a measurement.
{"formula": "SrV2(P2O7)2", "space_group": "P-1", "property": "magnetic ground state among collinear orders", "method": {"name": "r²SCAN+U (U = 1 eV on V)", "program": "dft", "known_error": "On oxides and halides with a U in our tests, it told rightly whether a magnet has a net moment or is an antiferromagnet in 158 of 184, missed measured ordered moments by 0.3 μB on average, and gave an order to 10 of 11 that really have none."}, "notes": ["The moments are spins alone, and a site's is that within a sphere whose radius is about 0.4 of its atom's shortest bond.", "A label such as V1 counts that element's sites, in the structure's order.", "In our tests on oxides, the gap in r²SCAN with a U missed measured ones by 0.5 eV on average, and was about as often too wide as too narrow."], "caution": "Some of these results are doubtful; see the notes after them.", "values": {"magnetic_order": "ferromagnetic", "kind_of_order_is_decided_in_this_method": false, "net_moment_μB_per_formula_unit": 4.0, "magnetisation_T": 0.18, "site_moments_μB": {"V1": 1.53, "V2": 1.55}, "list_of_orders": [{"order": "spins opposed in none of the V1–V1 pairs at 4.82 Å, all of the V1–V2 pairs at 5.33 Å and all of the V1–V1 pairs at 7.14 Å", "energy_meV_per_magnetic_atom": -0.2}, {"order": "parallel spins", "energy_meV_per_magnetic_atom": 0}, {"order": "spins opposed in all of the V1–V1 pairs at 4.82 Å, all of the V1–V2 pairs at 5.33 Å and none of the V1–V1 pairs at 7.14 Å", "energy_meV_per_magnetic_atom": 0.6}]}, "structure": {"cell": {"a": 4.815, "b": 7.142, "c": 7.881, "alpha": 89.69, "beta": 87.43, "gamma": 73.28}, "sites": [["Sr", "1a", 0, 0, 0], ["V", "1b", 0, 0, 0.5], ["V", "1e", 0.5, 0.5, 0], ["P", "2i", 0.0285, 0.3839, 0.2471], ["P", "2i", 0.3819, 0.2266, 0.7038], ["O", "2i", 0.085, 0.2011, 0.3506], ["O", "2i", 0.12, 0.6481, 0.9153], ["O", "2i", 0.1771, 0.0979, 0.7096], ["O", "2i", 0.1975, 0.4433, 0.6506], ["O", "2i", 0.3012, 0.4424, 0.2073], ["O", "2i", 0.3827, 0.8276, 0.4335], ["O", "2i", 0.4885, 0.2371, 0.884]], "relaxed_in": "r²SCAN+U (U = 1 eV on V)", "starting_structure": "a calculated one from the Materials Project"}, "ground_state": {"method": "r²SCAN+U", "program": "dft", "energy_above_hull_meV_per_atom": 0}, "notes_on_the_results": {"notes": ["By their coarse meshes of k-points, the list's energies can be several meV off.", "The lowest orders that were compared lie within 1 meV per magnetic atom of each other, so in this method the crystal would order only below about 10 K, if at all, unless other pairs of spins couple more strongly.", "The magnetic order is undecided, since the lowest states are too close to rank with confidence. One of them has opposed spins and no net moment, and the values are for another.", "No state is clearly lower than this one, of those found from 13 collinear starts. The list's distances and energies, per V, are from rougher runs with fewer k-points, on the structure relaxed from parallel spins. With the full k-points, and relaxed only where that promised a gain, the best other state lies 0.1 meV per V lower. That is so slight that parallel spins are shown by convention. The gap depends on the order: in r²SCAN+U and on the same k-points, another state, with opposed spins and no net moment, has a gap that is 0.07 eV wider. The list leaves out further states, from +0.7 up.", "The electrons with a U may settle in several states, and this is the lowest that a search found in this cell."]}}